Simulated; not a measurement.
{"formula": "La5AgZn4", "space_group": "P4/mmm", "property": "plasma frequency and Fermi velocity", "method": {"name": "r²SCAN", "program": "The DFT code and BoltzTraP2 26.3.1", "known_error": "In our tests on 28 metals, its plasma frequencies missed the measured ones by 13% in the median and were mostly too high, most of all in the magnets Fe and FeSn, at 1.7 and 2.6 times the measured."}, "notes": ["BoltzTraP2 interpolated the bands from 507 irreducible k-points. The sums over the Fermi surface are at 300 K, without spin–orbit coupling. The plasma frequency is Drude's, unscreened. All electrons are taken to have one mean free path λ, which isn't calculated. Correlations that make electrons heavier are left out.", "These are the figures of the magnetic order that is given, and can change much with that order."], "caution": "The crystal's structure or ground state is in some doubt; see the notes after the results.", "structure": {"cell": {"a": 3.772, "c": 18.76}, "sites": [["La", "1a", 0, 0, 0], ["La", "2g", 0, 0, 0.1988], ["La", "2g", 0, 0, 0.3953], ["Ag", "1d", 0.5, 0.5, 0.5], ["Zn", "2h", 0.5, 0.5, 0.1], ["Zn", "2h", 0.5, 0.5, 0.2966]], "relaxed_in": "r²SCAN", "starting_structure": "a calculated one from the Alexandria database"}, "values": {"plasma_frequency_eV": 3.8, "rms_fermi_velocity_1e5_m_per_s": 4.1, "resistivity_times_mean_free_path_1e-16_ohm_m2": 16.6, "lowest_plasma_frequency_eV": 3.04, "highest_plasma_frequency_eV": 4.12, "resistivity_times_mean_free_path_along_best_axis_1e-16_ohm_m2": 14.4, "resistivity_times_mean_free_path_along_worst_axis_1e-16_ohm_m2": 23.7, "spin_polarisation_of_current_percent": -1}, "ground_state": {"method": "r²SCAN", "program": "dft", "energy_above_hull_meV_per_atom": 0, "magnetic_order": "ferrimagnetic", "kind_of_order_is_decided_in_this_method": false}, "notes_on_the_results": {"notes": ["The plasma frequency is 4.12 eV in the ab plane and 3.04 along c, with a root mean square of 3.80.", "The resistivity times λ is 14.4 × 10⁻¹⁶ Ω m² in the ab plane and 23.7 along c, with a harmonic mean of 16.6.", "The mean plasma frequency is 2.68 eV for the majority spin and 2.69 eV for the minority spin, which add in squares. In these sums the two spins have 0.45 and 0.43 states per eV and atom, with root-mean-square velocities of 4.04 and 4.17 × 10⁵ m/s. With one relaxation time, the current's spin polarisation is 1%, in favour of the minority spin.", "The remaining notes are on the crystal's structure and ground state.", "The magnetic order is undecided, since the lowest states are too close to rank with confidence. DFT often gives a metal weak moments that the real one lacks, so this one's may not be real."]}, "run_times": {"this_property": ["r²SCAN single point with band energies, 7 runs (10 atoms, 324 k-points, spin-polarised): from 24 s (bands at 44 k-points) to 55 s (bands at 507 k-points) on 16 vCPUs (AMD EPYC), summing to 4.7 min.", "BoltzTraP2, band interpolation and Boltzmann transport, 4 runs (10 atoms): from 6 s (18 bands, 44 irreducible k-points) to 10 s (20 bands, 507 irreducible k-points) on 4 vCPUs (Intel Xeon), summing to 30 s.", "Together these used 77 vCPU-minutes."]}}